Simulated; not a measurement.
{"series": "Core levels of the products of the adsorption of the methylsilanes on bare AlN(10-10)", "what_changes": "the number of methyl groups", "about": "These values are gathered from the members' own records, and the series may have further members that aren't given here. A pair of members is compared in the methods that have both. The methods disagree on it if two put it in opposite orders, each by more than any stated margin, and it's otherwise too close to tell if one is within that margin. Signs are counted likewise. A percentage is null where the mean size is within the margin. Agreement between methods doesn't show that they're right.", "quantities": [{"quantity": "Si 2p3/2 binding energy from the clean face's vacuum level, in eV", "methods_and_checks": ["Plane-wave PAW DFT in VASP 6.6.1, as the difference of total energies with and without a core hole, corrected on a surface for the hole's periodic images. Each functional takes the same structure, which r²SCAN+rVV10 in our DFT code relaxed, mostly from a learned potential's proposal. Each element's binding energies are tied to one measured line, so the functionals' agreement on their size shows little, and it's their changes between members that test them. The runs have a frozen core, and on our test molecules r²SCAN's 2p shifts of Al, Si, P and S were on average 6 to 7% larger than all-electron PySCF's, by up to 0.6 eV, and some metals' were off by as large a share or more. A small shift whose initial- and final-state parts nearly cancel can be off by a larger one. A member with unlike atoms of an element gives the sort that its note names. Unless the quantity names an element, that atom can be of another element from one member to the next, as the one that binds comes first. Outside metals each face has its own zero, its vacuum level, so a change of binding energy between faces includes that of their potentials, and spectra wouldn't show it as it stands. Members can differ in their site and coverage, and their own records have the known errors."], "members": [{"member": "SiH4", "note": "2p3/2 of Si in SiH3, bonded to 3 H, and to N of the surface; its sort is unchecked against measurements", "r²SCAN": 106.3, "HSE06": 106.33, "PBEsol": 106.22}, {"member": "SiHMe3", "note": "2p3/2 of Si in C2H7Si, bonded to H and 2 C, and to N of the surface; its sort is unchecked against measurements", "r²SCAN": 106.13, "HSE06": 106.17, "PBEsol": 106.08}, {"member": "SiMe4", "note": "2p3/2 of Si in C3H9Si, bonded to 3 C, and to N of the surface; its sort is unchecked against measurements", "r²SCAN": 105.85, "HSE06": 105.84, "PBEsol": 105.82}], "agreement": {"margin": 0.1, "all methods": {"on_each_member's_sign": {"agree": 3, "disagree": 0}, "on_each_pair's_order": {"agree": 3, "disagree": 0}}, "HSE06 against r²SCAN": {"on_each_member's_sign": {"agree": 3, "disagree": 0}, "on_each_pair's_order": {"agree": 3, "disagree": 0}, "mean_difference": 0.02, "mean_absolute_difference_as_percent_of_the_mean_size": 0.0, "mean_absolute_difference_in_changes_between_members_as_percent_of_their_mean_size": 11.1}, "PBEsol against r²SCAN": {"on_each_member's_sign": {"agree": 3, "disagree": 0}, "on_each_pair's_order": {"agree": 3, "disagree": 0}, "mean_difference": -0.0533, "mean_absolute_difference_as_percent_of_the_mean_size": 0.1, "mean_absolute_difference_in_changes_between_members_as_percent_of_their_mean_size": 11.1}}}, {"quantity": "shift of the named atom's line from the free molecule's, in eV", "methods_and_checks": ["Plane-wave PAW DFT in VASP 6.6.1, as the difference of total energies with and without a core hole, corrected on a surface for the hole's periodic images. Each functional takes the same structure, which r²SCAN+rVV10 in our DFT code relaxed, mostly from a learned potential's proposal. Each element's binding energies are tied to one measured line, so the functionals' agreement on their size shows little, and it's their changes between members that test them. The runs have a frozen core, and on our test molecules r²SCAN's 2p shifts of Al, Si, P and S were on average 6 to 7% larger than all-electron PySCF's, by up to 0.6 eV, and some metals' were off by as large a share or more. A small shift whose initial- and final-state parts nearly cancel can be off by a larger one. A member with unlike atoms of an element gives the sort that its note names. Unless the quantity names an element, that atom can be of another element from one member to the next, as the one that binds comes first. Outside metals each face has its own zero, its vacuum level, so a change of binding energy between faces includes that of their potentials, and spectra wouldn't show it as it stands. Members can differ in their site and coverage, and their own records have the known errors."], "members": [{"member": "SiH4", "note": "2p3/2 of Si in SiH3, bonded to 3 H, and to N of the surface; counted from free SiH4's Si bonded to 4 H; its sort is unchecked against measurements", "r²SCAN": -0.8, "HSE06": -0.77, "PBEsol": -0.88}, {"member": "SiHMe3", "note": "2p3/2 of Si in C2H7Si, bonded to H and 2 C, and to N of the surface; counted from free SiHMe3's Si bonded to H and 3 C; its sort is unchecked against measurements", "r²SCAN": 0.16, "HSE06": 0.18, "PBEsol": 0.09}, {"member": "SiMe4", "note": "2p3/2 of Si in C3H9Si, bonded to 3 C, and to N of the surface; counted from free SiMe4's Si bonded to 4 C; its sort is unchecked against measurements", "r²SCAN": 0.15, "HSE06": 0.12, "PBEsol": 0.09}], "agreement": {"margin": 0.1, "all methods": {"on_each_member's_sign": {"agree": 1, "disagree": 0, "too_close_to_tell": 2}, "on_each_pair's_order": {"agree": 2, "disagree": 0, "too_close_to_tell": 1}}, "HSE06 against r²SCAN": {"on_each_member's_sign": {"agree": 3, "disagree": 0}, "on_each_pair's_order": {"agree": 2, "disagree": 0, "too_close_to_tell": 1}, "mean_difference": 0.00667, "mean_absolute_difference_as_percent_of_the_mean_size": 7.2, "mean_absolute_difference_in_changes_between_members_as_percent_of_their_mean_size": 6.3}, "PBEsol against r²SCAN": {"on_each_member's_sign": {"agree": 1, "disagree": 0, "too_close_to_tell": 2}, "on_each_pair's_order": {"agree": 2, "disagree": 0, "too_close_to_tell": 1}, "mean_difference": -0.07, "mean_absolute_difference_as_percent_of_the_mean_size": 18.9, "mean_absolute_difference_in_changes_between_members_as_percent_of_their_mean_size": 2.1}}}, {"quantity": "shift from the substrate's own line, of a surface atom that the species has changed, in eV", "methods_and_checks": ["Plane-wave PAW DFT in VASP 6.6.1, as the difference of total energies with and without a core hole, corrected on a surface for the hole's periodic images. Each functional takes the same structure, which r²SCAN+rVV10 in our DFT code relaxed, mostly from a learned potential's proposal. Each element's binding energies are tied to one measured line, so the functionals' agreement on their size shows little, and it's their changes between members that test them. The runs have a frozen core, and on our test molecules r²SCAN's 2p shifts of Al, Si, P and S were on average 6 to 7% larger than all-electron PySCF's, by up to 0.6 eV, and some metals' were off by as large a share or more. A small shift whose initial- and final-state parts nearly cancel can be off by a larger one. A member with unlike atoms of an element gives the sort that its note names. Unless the quantity names an element, that atom can be of another element from one member to the next, as the one that binds comes first. Outside metals each face has its own zero, its vacuum level, so a change of binding energy between faces includes that of their potentials, and spectra wouldn't show it as it stands. Members can differ in their site and coverage, and their own records have the known errors."], "members": [{"member": "SiH4", "note": "1s of surface N bonded to 3 Al, and to Si of the species; its sort is unchecked against measurements", "r²SCAN": 1.03, "HSE06": 1.02, "PBEsol": 0.95}, {"member": "SiHMe3", "note": "2p3/2 of surface Al bonded to 3 N, and to C of the species; its sort is unchecked against measurements", "r²SCAN": 0.38, "HSE06": 0.4, "PBEsol": 0.36}, {"member": "SiMe4", "note": "2p3/2 of surface Al bonded to 3 N, and to C of the species; the mean of 1 at 0.32 and 1 at 0.70 in r²SCAN; its sort is unchecked against measurements", "r²SCAN": 0.51, "HSE06": 0.54, "PBEsol": 0.47}], "agreement": {"margin": 0.1, "all methods": {"on_each_member's_sign": {"agree": 3, "disagree": 0}, "on_each_pair's_order": {"agree": 3, "disagree": 0}}, "HSE06 against r²SCAN": {"on_each_member's_sign": {"agree": 3, "disagree": 0}, "on_each_pair's_order": {"agree": 3, "disagree": 0}, "mean_difference": 0.0133, "mean_absolute_difference_as_percent_of_the_mean_size": 3.1, "mean_absolute_difference_in_changes_between_members_as_percent_of_their_mean_size": 6.2}, "PBEsol against r²SCAN": {"on_each_member's_sign": {"agree": 3, "disagree": 0}, "on_each_pair's_order": {"agree": 3, "disagree": 0}, "mean_difference": -0.0467, "mean_absolute_difference_as_percent_of_the_mean_size": 7.3, "mean_absolute_difference_in_changes_between_members_as_percent_of_their_mean_size": 9.2}}}, {"quantity": "C 1s binding energy from the clean face's vacuum level, in eV", "methods_and_checks": ["Plane-wave PAW DFT in VASP 6.6.1, as the difference of total energies with and without a core hole, corrected on a surface for the hole's periodic images. Each functional takes the same structure, which r²SCAN+rVV10 in our DFT code relaxed, mostly from a learned potential's proposal. Each element's binding energies are tied to one measured line, so the functionals' agreement on their size shows little, and it's their changes between members that test them. The runs have a frozen core, and on our test molecules r²SCAN's 2p shifts of Al, Si, P and S were on average 6 to 7% larger than all-electron PySCF's, by up to 0.6 eV, and some metals' were off by as large a share or more. A small shift whose initial- and final-state parts nearly cancel can be off by a larger one. A member with unlike atoms of an element gives the sort that its note names. Unless the quantity names an element, that atom can be of another element from one member to the next, as the one that binds comes first. Outside metals each face has its own zero, its vacuum level, so a change of binding energy between faces includes that of their potentials, and spectra wouldn't show it as it stands. Members can differ in their site and coverage, and their own records have the known errors."], "members": [{"member": "SiHMe3", "note": "1s of C in CH3, bonded to 3 H, and to Al of the surface; its sort is unchecked against measurements", "r²SCAN": 287.97, "HSE06": 287.97, "PBEsol": 288.08}, {"member": "SiMe4", "note": "1s of C in CH3, bonded to 3 H, and to Al of the surface; its sort is unchecked against measurements", "r²SCAN": 287.82, "HSE06": 287.82, "PBEsol": 287.94}], "agreement": {"margin": 0.1, "all methods": {"on_each_member's_sign": {"agree": 2, "disagree": 0}, "on_each_pair's_order": {"agree": 1, "disagree": 0}}, "HSE06 against r²SCAN": {"on_each_member's_sign": {"agree": 2, "disagree": 0}, "on_each_pair's_order": {"agree": 1, "disagree": 0}, "mean_difference": 0.0, "mean_absolute_difference_as_percent_of_the_mean_size": 0.0, "mean_absolute_difference_in_changes_between_members_as_percent_of_their_mean_size": 0.0}, "PBEsol against r²SCAN": {"on_each_member's_sign": {"agree": 2, "disagree": 0}, "on_each_pair's_order": {"agree": 1, "disagree": 0}, "mean_difference": 0.115, "mean_absolute_difference_as_percent_of_the_mean_size": 0.0, "mean_absolute_difference_in_changes_between_members_as_percent_of_their_mean_size": 6.7}}}]}